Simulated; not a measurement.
{"formula": "Zr2Rh3Ir3", "space_group": "Pmmm", "property": "optical response and colour of a metal", "method": {"name": "r²SCAN", "program": "dft", "known_error": "In our tests on 21 metals, its reflectance near 633 nm missed the measured one by 4 percentage points in the median, but by 19 to 28 in copper, TiN and AuAl₂, and in an earlier test by 38 in VN."}, "notes": ["The spectrum is that of independent particles, without local fields or spin–orbit coupling. The free electrons' damping isn't calculated, but taken as 0.1 eV. The transitions between bands are smeared by 0.1 eV, and their lifetimes, which would smooth peaks and dips, are left out.", "A reflectance is a flat surface's at normal incidence, and the colour is that of its mirror reflection in daylight. They and ε are means over polarisations. The film is free-standing and has that mean ε, and the sunlight is AM1.5G. The sphere is far smaller than the wavelength, and a value for a range is a mean over photon energy. The dip is the lowest clear local minimum from 390 to 750 nm, and its place is only rough.", "The lowest plasmon is taken as the first energy at which ε₁ rises through zero with an ε₂ under 2, or under 5 if that zero is sharp. The strongest peak of energy loss can lie far higher. Over 8 eV ε₁ often grazes zero, so the plasmon can be many eV wide, and another zero could have counted. Its energy hasn't been tested against measurement."], "values": {"unscreened_plasma_energy_of_free_electrons_eV": 5.97, "least_unscreened_plasma_energy_over_polarisations_eV": 5.41, "polarisation_of_plasmon_and_onset": "along a", "lowest_plasmon_eV": 12.59, "interband_onset_eV": null, "reflectance_percent": {"450 nm": 56, "550 nm": 50, "633 nm": 57, "650 nm": 58}, "permittivity_at_633_nm": {"ε1": -2.0, "ε2": 23}, "dip_in_reflectance": {"wavelength_nm": 520, "reflectance_percent": 46}, "interband_ε2": {"0.5 eV": 29, "0.75 eV": 37, "1 eV": 48, "1.25 eV": 48, "1.5 eV": 32, "2 eV": 22, "3 eV": 21, "5 eV": 12}, "plasmonic_quality_−ε1/ε2_at_633_nm": 0.09, "colour_CIELAB": {"L*": 77, "a*": 8, "b*": -2, "C*": 9}, "sunlight_absorbed_by_an_opaque_piece_percent": 37, "daylight_through_a_10_nm_film_percent": 23, "width_of_hyperbolic_range_eV": 0.0, "absorption_of_a_small_sphere_in_water_um2_per_um3": {"400 to 700 nm": 11, "700 to 1350 nm": 3.7}, "mean_interband_ε2_from_800_to_2500_nm": 40}, "structure": {"cell": {"a": 3.938, "b": 3.938, "c": 7.901}, "sites": [["Zr", "2q", 0, 0, 0.249], ["Rh", "1b", 0.5, 0, 0], ["Rh", "2t", 0.5, 0.5, 0.25], ["Ir", "1d", 0.5, 0, 0.5], ["Ir", "1e", 0, 0.5, 0], ["Ir", "1g", 0, 0.5, 0.5]], "relaxed_in": "r²SCAN", "starting_structure": "a calculated one from the Alexandria database"}, "ground_state": {"method": "r²SCAN", "program": "dft", "energy_above_hull_meV_per_atom": 0, "magnetic_order": "none"}, "notes_on_the_results": {"notes": ["The free electrons' plasma energy is 5.97 eV (6.4 along a, 6.1 along b and 5.4 along c). The plasmon is given for light polarised along a, where the crystal conducts best. That polarisation's ε₁ first rises through zero at 2.29 eV, but with an ε₂ of 16 that is too damped to count as a plasmon. The lowest zero that is sharp, or has little loss, is the plasmon at 12.59 eV.", "Up to 8 eV, the mean ε₂ of the transitions between bands has local peaks of 51 at 1.1 eV and 30 at 3.6 eV. For light polarised along a, the ε₂ of the transitions between bands is already over 1 at 0.3 eV, the lowest energy that is looked at, so no onset is given. A clear window, in which it stays under 1 just above the plasmon, is looked for only where the plasmon lies under 5 eV.", "Between 0.5 and 5 eV, a small sphere of it in water absorbs with its most prominent peak at 2.28 eV, where its cross-section for each volume is 13 μm² per μm³ and ε is −0.25 + 16i for the polarisation that absorbs most. By 5 eV that cross-section has risen further, to 36. The sphere's plasmon needs ε₁ near −3.5 and a small ε₂.", "From 0.80 eV to 1.20 eV, ε₁ is negative for one polarisation and positive for another, and that is the widest of several such stretches. But to count as hyperbolic it has to be larger in size than ε₂ in both, and no such range is 0.05 eV wide. Within that stretch it comes nearest at 1.04 eV, where ε is −15 + 51i along a, −3.2 + 54i along b and 11 + 51i along c."]}, "run_times": {"this_property": ["r²SCAN single point with independent-particle optics (8 atoms, 486 k-points, 143 bands, k·p interpolation between the k-points): 7.0 min on 4 vCPUs (Intel Xeon)."]}}